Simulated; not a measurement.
{"series": "Ions by the loss of Cl from NbCl4X, in the gas", "what_changes": "the ligand X", "about": "These values are gathered from the members' own records, and the series may have further members that aren't given here. A pair of members is compared in the methods that have both. The methods disagree on it if two put it in opposite orders, each by more than any stated margin, and it's otherwise too close to tell if one is within that margin. Signs are counted likewise. A percentage is null where the mean size is within the margin. Agreement between methods doesn't show that they're right.", "quantities": [{"quantity": "the threshold at 0 K of dissociative attachment, with the electron on what is lost, in eV", "methods_and_checks": ["A threshold is the least energy that an electron has to bring for the parts at rest, with no barrier or resonance calculated, and a negative one means that the step gives out energy. Single points in PySCF, in a triple-zeta basis with diffuse functions (quadruple zeta for CCSD(T)), on ωB97X-D3(BJ) structures, with a shared spin–orbit shift and, unless the value is vertical, zero-point energy. A member may never have been made. Each ion has the lowest form that any start reached. Other isomers weren't searched for, and may lie lower. Thresholds of attachment aren't checked against measurements."], "members": [{"member": "e⁻ + NbEtCl4 → NbEtCl3 + Cl⁻ (X = Et)", "ωB97M-V": -0.52, "PBE0-D3(BJ)": -0.35, "r²SCAN-D4": -0.2, "B2GP-PLYP-D3(BJ)": -0.22, "CCSD(T)": -0.32}, {"member": "e⁻ + Nb(iPr)Cl4 → Nb(iPr)Cl3 + Cl⁻ (X = iPr, isopropyl)", "ωB97M-V": -0.56, "PBE0-D3(BJ)": -0.38, "r²SCAN-D4": -0.22, "B2GP-PLYP-D3(BJ)": -0.25}, {"member": "e⁻ + Nb(tBu)Cl4 → Nb(tBu)Cl3 + Cl⁻ (X = tBu, tert-butyl)", "note": "Nb(tBu)Cl3 has 1 further Nb–C contact at a bonding distance (2.51 Å) and 1 further Nb–H contact at a bonding distance (2.16 Å).", "ωB97M-V": -0.81, "PBE0-D3(BJ)": -0.64, "r²SCAN-D4": -0.45, "B2GP-PLYP-D3(BJ)": -0.47}, {"member": "e⁻ + Nb(CF3)Cl4 → Nb(CF3)Cl3 + Cl⁻ (X = CF3, trifluoromethyl)", "ωB97M-V": -0.62, "PBE0-D3(BJ)": -0.43, "r²SCAN-D4": -0.24, "B2GP-PLYP-D3(BJ)": -0.28}, {"member": "e⁻ + Nb(vinyl)Cl4 → Nb(vinyl)Cl3 + Cl⁻ (X = vinyl, vinyl)", "ωB97M-V": -0.6, "PBE0-D3(BJ)": -0.41, "r²SCAN-D4": -0.25, "B2GP-PLYP-D3(BJ)": -0.29, "CCSD(T)": -0.39}, {"member": "e⁻ + NbPhCl4 → NbPhCl3 + Cl⁻ (X = Ph)", "ωB97M-V": -0.59, "PBE0-D3(BJ)": -0.4, "r²SCAN-D4": -0.23, "B2GP-PLYP-D3(BJ)": -0.28}, {"member": "e⁻ + Nb(SiH3)Cl4 → Nb(SiH3)Cl3 + Cl⁻ (X = SiH3, silyl)", "ωB97M-V": -0.34, "PBE0-D3(BJ)": -0.18, "r²SCAN-D4": -0.08, "B2GP-PLYP-D3(BJ)": -0.07, "CCSD(T)": -0.18}, {"member": "e⁻ + Nb(SiMe3)Cl4 → Nb(SiMe3)Cl3 + Cl⁻ (X = SiMe3, trimethylsilyl)", "ωB97M-V": -0.3, "PBE0-D3(BJ)": -0.16, "r²SCAN-D4": -0.05, "B2GP-PLYP-D3(BJ)": -0.05}, {"member": "e⁻ + NbFCl4 → NbFCl3 + Cl⁻ (X = F)", "ωB97M-V": -0.66, "PBE0-D3(BJ)": -0.47, "r²SCAN-D4": -0.25, "B2GP-PLYP-D3(BJ)": -0.34, "CCSD(T)": -0.45}, {"member": "e⁻ + NbCl5 → NbCl4 + Cl⁻ (X = Cl)", "ωB97M-V": -0.86, "PBE0-D3(BJ)": -0.63, "r²SCAN-D4": -0.45, "B2GP-PLYP-D3(BJ)": -0.5, "CCSD(T)": -0.64}, {"member": "e⁻ + NbCl4(NCO) → NbCl3(NCO) + Cl⁻ (X = NCO, isocyanato)", "ωB97M-V": -0.75, "PBE0-D3(BJ)": -0.52, "r²SCAN-D4": -0.33, "B2GP-PLYP-D3(BJ)": -0.37, "CCSD(T)": -0.51}, {"member": "e⁻ + NbCl4(NHMe) → NbCl3(NHMe) + Cl⁻ (X = NHMe, methylamido)", "ωB97M-V": -0.67, "PBE0-D3(BJ)": -0.51, "r²SCAN-D4": -0.34, "B2GP-PLYP-D3(BJ)": -0.36, "CCSD(T)": -0.45}, {"member": "e⁻ + NbCl4(NHtBu) → NbCl3(NHtBu) + Cl⁻ (X = NHtBu, tert-butylamido)", "ωB97M-V": -0.76, "PBE0-D3(BJ)": -0.58, "r²SCAN-D4": -0.42, "B2GP-PLYP-D3(BJ)": -0.45}, {"member": "e⁻ + NbCl4(NEtMe) → NbCl3(NEtMe) + Cl⁻ (X = NEtMe, ethylmethylamido)", "ωB97M-V": -0.65, "PBE0-D3(BJ)": -0.49, "r²SCAN-D4": -0.34, "B2GP-PLYP-D3(BJ)": -0.33}, {"member": "e⁻ + NbCl4(OiPr) → NbCl3(OiPr) + Cl⁻ (X = OiPr, isopropoxo)", "ωB97M-V": -0.53, "PBE0-D3(BJ)": -0.31, "r²SCAN-D4": -0.11, "B2GP-PLYP-D3(BJ)": -0.15}, {"member": "e⁻ + NbCl4(OtBu) → NbCl3(OtBu) + Cl⁻ (X = OtBu, tert-butoxo)", "ωB97M-V": -0.52, "PBE0-D3(BJ)": -0.31, "r²SCAN-D4": -0.14, "B2GP-PLYP-D3(BJ)": -0.18}, {"member": "e⁻ + NbCl4(OSiMe3) → NbCl3(OSiMe3) + Cl⁻ (X = OSiMe3, trimethylsiloxo)", "ωB97M-V": -0.52, "PBE0-D3(BJ)": -0.31, "r²SCAN-D4": -0.14, "B2GP-PLYP-D3(BJ)": -0.2}, {"member": "e⁻ + NbCl4(SMe) → NbCl3(SMe) + Cl⁻ (X = SMe, methanethiolato)", "ωB97M-V": -0.79, "PBE0-D3(BJ)": -0.61, "r²SCAN-D4": -0.46, "B2GP-PLYP-D3(BJ)": -0.45, "CCSD(T)": -0.57}], "agreement": {"margin": 0.05, "all methods": {"on_each_member's_sign": {"agree": 17, "disagree": 0, "too_close_to_tell": 1}, "on_each_pair's_order": {"agree": 109, "disagree": 0, "too_close_to_tell": 44}}, "PBE0-D3(BJ) against ωB97M-V": {"on_each_member's_sign": {"agree": 18, "disagree": 0}, "on_each_pair's_order": {"agree": 117, "disagree": 0, "too_close_to_tell": 36}, "mean_difference": 0.187, "mean_absolute_difference_as_percent_of_the_mean_size": 30.4, "mean_absolute_difference_in_changes_between_members_as_percent_of_their_mean_size": 17.0}, "r²SCAN-D4 against ωB97M-V": {"on_each_member's_sign": {"agree": 17, "disagree": 0, "too_close_to_tell": 1}, "on_each_pair's_order": {"agree": 111, "disagree": 0, "too_close_to_tell": 42}, "mean_difference": 0.353, "mean_absolute_difference_as_percent_of_the_mean_size": 57.5, "mean_absolute_difference_in_changes_between_members_as_percent_of_their_mean_size": 32.7}, "B2GP-PLYP-D3(BJ) against ωB97M-V": {"on_each_member's_sign": {"agree": 17, "disagree": 0, "too_close_to_tell": 1}, "on_each_pair's_order": {"agree": 116, "disagree": 0, "too_close_to_tell": 37}, "mean_difference": 0.323, "mean_absolute_difference_as_percent_of_the_mean_size": 52.6, "mean_absolute_difference_in_changes_between_members_as_percent_of_their_mean_size": 21.3}, "CCSD(T) against ωB97M-V": {"on_each_member's_sign": {"agree": 8, "disagree": 0}, "on_each_pair's_order": {"agree": 26, "disagree": 0, "too_close_to_tell": 2}, "mean_difference": 0.21, "mean_absolute_difference_as_percent_of_the_mean_size": 32.4, "mean_absolute_difference_in_changes_between_members_as_percent_of_their_mean_size": 12.8}}}, {"quantity": "the threshold at 0 K of dissociative ionisation, in eV", "methods_and_checks": ["A threshold is the least energy that an electron has to bring for the parts at rest, with no barrier or resonance calculated, and a negative one means that the step gives out energy. Single points in PySCF, in a triple-zeta basis with diffuse functions (quadruple zeta for CCSD(T)), on ωB97X-D3(BJ) structures, with a shared spin–orbit shift and, unless the value is vertical, zero-point energy. A member may never have been made. Each ion has the lowest form that any start reached. Other isomers weren't searched for, and may lie lower. The check that follows covers only the members that are marked as within it. On 16 measured thresholds of dissociative ionisation (of halomethanes, three hydrides and three carbonyls), ωB97M-V is off by a mean of 0.25 eV (2.1%), which passes the limit of 3% that was set beforehand, as do its trends."], "members": [{"member": "e⁻ + NbEtCl4 → NbEtCl3⁺ + Cl + 2 e⁻ (X = Et)", "ωB97M-V": 10.41, "PBE0-D3(BJ)": 10.39, "r²SCAN-D4": 10.44, "B2GP-PLYP-D3(BJ)": 10.42, "CCSD(T)": 10.44}, {"member": "e⁻ + Nb(iPr)Cl4 → Nb(iPr)Cl3⁺ + Cl + 2 e⁻ (X = iPr, isopropyl)", "ωB97M-V": 10.25, "PBE0-D3(BJ)": 10.22, "r²SCAN-D4": 10.28, "B2GP-PLYP-D3(BJ)": 10.25}, {"member": "e⁻ + Nb(tBu)Cl4 → Nb(tBu)Cl3⁺ + Cl + 2 e⁻ (X = tBu, tert-butyl)", "ωB97M-V": 9.97, "PBE0-D3(BJ)": 9.91, "r²SCAN-D4": 9.98, "B2GP-PLYP-D3(BJ)": 9.96}, {"member": "e⁻ + Nb(CF3)Cl4 → Nb(CF3)Cl3⁺ (rearranged) + Cl + 2 e⁻ (X = CF3, trifluoromethyl)", "note": "Nb(CF3)Cl3⁺ has 1 new Nb–F contact at a bonding distance (2.13 Å). So this value isn't comparable with an intact ion's.", "ωB97M-V": 11.18, "PBE0-D3(BJ)": 11.2, "r²SCAN-D4": 11.19, "B2GP-PLYP-D3(BJ)": 11.22}, {"member": "e⁻ + Nb(vinyl)Cl4 → Nb(vinyl)Cl3⁺ (rearranged) + Cl + 2 e⁻ (X = vinyl, vinyl)", "note": "Nb(vinyl)Cl3⁺ has 1 new Nb–C contact at a bonding distance (2.47 Å). So this value isn't comparable with an intact ion's.", "ωB97M-V": 10.38, "PBE0-D3(BJ)": 10.4, "r²SCAN-D4": 10.46, "B2GP-PLYP-D3(BJ)": 10.39, "CCSD(T)": 10.42}, {"member": "e⁻ + NbPhCl4 → NbPhCl3⁺ + Cl + 2 e⁻ (X = Ph)", "ωB97M-V": 10.19, "PBE0-D3(BJ)": 10.14, "r²SCAN-D4": 10.18, "B2GP-PLYP-D3(BJ)": 10.12}, {"member": "e⁻ + Nb(SiH3)Cl4 → Nb(SiH3)Cl3⁺ + Cl + 2 e⁻ (X = SiH3, silyl)", "ωB97M-V": 10.97, "PBE0-D3(BJ)": 10.99, "r²SCAN-D4": 11.02, "B2GP-PLYP-D3(BJ)": 10.96, "CCSD(T)": 10.94}, {"member": "e⁻ + Nb(SiMe3)Cl4 → Nb(SiMe3)Cl3⁺ + Cl + 2 e⁻ (X = SiMe3, trimethylsilyl)", "note": "The triplet of Nb(SiMe3)Cl3⁺ lies too close to its singlet to be sure of its spin.", "ωB97M-V": 10.48, "PBE0-D3(BJ)": 10.48, "r²SCAN-D4": 10.53, "B2GP-PLYP-D3(BJ)": 10.5}, {"member": "e⁻ + NbFCl4 → NbFCl3⁺ + Cl + 2 e⁻ (X = F)", "ωB97M-V": 10.94, "PBE0-D3(BJ)": 10.93, "r²SCAN-D4": 11.0, "B2GP-PLYP-D3(BJ)": 10.93, "CCSD(T)": 10.93}, {"member": "e⁻ + NbCl5 → NbCl4⁺ + Cl + 2 e⁻ (X = Cl)", "ωB97M-V": 10.65, "PBE0-D3(BJ)": 10.66, "r²SCAN-D4": 10.71, "B2GP-PLYP-D3(BJ)": 10.63, "CCSD(T)": 10.62}, {"member": "e⁻ + NbCl4(NCO) → NbCl3(NCO)⁺ + Cl + 2 e⁻ (X = NCO, isocyanato)", "ωB97M-V": 10.51, "PBE0-D3(BJ)": 10.54, "r²SCAN-D4": 10.61, "B2GP-PLYP-D3(BJ)": 10.52, "CCSD(T)": 10.5}, {"member": "e⁻ + NbCl4(NHMe) → NbCl3(NHMe)⁺ + Cl + 2 e⁻ (X = NHMe, methylamido)", "ωB97M-V": 10.23, "PBE0-D3(BJ)": 10.19, "r²SCAN-D4": 10.24, "B2GP-PLYP-D3(BJ)": 10.19, "CCSD(T)": 10.24}, {"member": "e⁻ + NbCl4(NHtBu) → NbCl3(NHtBu)⁺ + Cl + 2 e⁻ (X = NHtBu, tert-butylamido)", "ωB97M-V": 9.97, "PBE0-D3(BJ)": 9.93, "r²SCAN-D4": 9.97, "B2GP-PLYP-D3(BJ)": 9.91}, {"member": "e⁻ + NbCl4(NEtMe) → NbCl3(NEtMe)⁺ + Cl + 2 e⁻ (X = NEtMe, ethylmethylamido)", "ωB97M-V": 9.98, "PBE0-D3(BJ)": 9.94, "r²SCAN-D4": 9.99, "B2GP-PLYP-D3(BJ)": 9.93}, {"member": "e⁻ + NbCl4(OiPr) → NbCl3(OiPr)⁺ + Cl + 2 e⁻ (X = OiPr, isopropoxo)", "ωB97M-V": 10.03, "PBE0-D3(BJ)": 10.02, "r²SCAN-D4": 10.07, "B2GP-PLYP-D3(BJ)": 10.01}, {"member": "e⁻ + NbCl4(OtBu) → NbCl3(OtBu)⁺ + Cl + 2 e⁻ (X = OtBu, tert-butoxo)", "ωB97M-V": 9.96, "PBE0-D3(BJ)": 9.93, "r²SCAN-D4": 9.95, "B2GP-PLYP-D3(BJ)": 9.89}, {"member": "e⁻ + NbCl4(OSiMe3) → NbCl3(OSiMe3)⁺ + Cl + 2 e⁻ (X = OSiMe3, trimethylsiloxo)", "ωB97M-V": 9.98, "PBE0-D3(BJ)": 9.94, "r²SCAN-D4": 9.99, "B2GP-PLYP-D3(BJ)": 9.94}, {"member": "e⁻ + NbCl4(SMe) → NbCl3(SMe)⁺ + Cl + 2 e⁻ (X = SMe, methanethiolato)", "ωB97M-V": 10.41, "PBE0-D3(BJ)": 10.4, "r²SCAN-D4": 10.45, "B2GP-PLYP-D3(BJ)": 10.38, "CCSD(T)": 10.41}], "agreement": {"margin": 0.05, "all methods": {"on_each_member's_sign": {"agree": 18, "disagree": 0}, "on_each_pair's_order": {"agree": 133, "disagree": 0, "too_close_to_tell": 20}}, "PBE0-D3(BJ) against ωB97M-V": {"on_each_member's_sign": {"agree": 18, "disagree": 0}, "on_each_pair's_order": {"agree": 134, "disagree": 0, "too_close_to_tell": 19}, "mean_difference": -0.0156, "mean_absolute_difference_as_percent_of_the_mean_size": 0.3, "mean_absolute_difference_in_changes_between_members_as_percent_of_their_mean_size": 7.5}, "r²SCAN-D4 against ωB97M-V": {"on_each_member's_sign": {"agree": 18, "disagree": 0}, "on_each_pair's_order": {"agree": 134, "disagree": 0, "too_close_to_tell": 19}, "mean_difference": 0.0317, "mean_absolute_difference_as_percent_of_the_mean_size": 0.3, "mean_absolute_difference_in_changes_between_members_as_percent_of_their_mean_size": 8.3}, "B2GP-PLYP-D3(BJ) against ωB97M-V": {"on_each_member's_sign": {"agree": 18, "disagree": 0}, "on_each_pair's_order": {"agree": 133, "disagree": 0, "too_close_to_tell": 20}, "mean_difference": -0.0189, "mean_absolute_difference_as_percent_of_the_mean_size": 0.3, "mean_absolute_difference_in_changes_between_members_as_percent_of_their_mean_size": 8.7}, "CCSD(T) against ωB97M-V": {"on_each_member's_sign": {"agree": 8, "disagree": 0}, "on_each_pair's_order": {"agree": 24, "disagree": 0, "too_close_to_tell": 4}, "mean_difference": 0.0, "mean_absolute_difference_as_percent_of_the_mean_size": 0.2, "mean_absolute_difference_in_changes_between_members_as_percent_of_their_mean_size": 9.8}}}, {"quantity": "the threshold at 0 K of dissociative attachment, with the electron on what remains, in eV", "methods_and_checks": ["A threshold is the least energy that an electron has to bring for the parts at rest, with no barrier or resonance calculated, and a negative one means that the step gives out energy. Single points in PySCF, in a triple-zeta basis with diffuse functions (quadruple zeta for CCSD(T)), on ωB97X-D3(BJ) structures, with a shared spin–orbit shift and, unless the value is vertical, zero-point energy. A member may never have been made. Each ion has the lowest form that any start reached. Other isomers weren't searched for, and may lie lower. Thresholds of attachment aren't checked against measurements."], "members": [{"member": "e⁻ + NbEtCl4 → NbEtCl3⁻ + Cl (X = Et)", "note": "CCSD(T) is unsure, since its triples move it by 0.64 eV for this value.", "ωB97M-V": 0.95, "PBE0-D3(BJ)": 1.17, "r²SCAN-D4": 1.46, "B2GP-PLYP-D3(BJ)": 1.34, "CCSD(T)": 1.18}, {"member": "e⁻ + Nb(iPr)Cl4 → Nb(iPr)Cl3⁻ + Cl (X = iPr, isopropyl)", "ωB97M-V": 0.93, "PBE0-D3(BJ)": 1.15, "r²SCAN-D4": 1.43, "B2GP-PLYP-D3(BJ)": 1.33}, {"member": "e⁻ + Nb(tBu)Cl4 → Nb(tBu)Cl3⁻ (rearranged) + Cl (X = tBu, tert-butyl)", "note": "Nb(tBu)Cl3⁻ has 1 stretched or broken Nb–H bond (3.18 Å). So this value isn't comparable with an intact ion's.", "ωB97M-V": 0.73, "PBE0-D3(BJ)": 0.94, "r²SCAN-D4": 1.23, "B2GP-PLYP-D3(BJ)": 1.13}, {"member": "e⁻ + Nb(CF3)Cl4 → Nb(CF3)Cl3⁻ + Cl (X = CF3, trifluoromethyl)", "ωB97M-V": -0.05, "PBE0-D3(BJ)": 0.21, "r²SCAN-D4": 0.57, "B2GP-PLYP-D3(BJ)": 0.38}, {"member": "e⁻ + Nb(vinyl)Cl4 → Nb(vinyl)Cl3⁻ + Cl (X = vinyl, vinyl)", "note": "CCSD(T) is unsure, since its triples move it by 0.65 eV for this value.", "ωB97M-V": 0.68, "PBE0-D3(BJ)": 0.89, "r²SCAN-D4": 1.15, "B2GP-PLYP-D3(BJ)": 1.1, "CCSD(T)": 0.9}, {"member": "e⁻ + NbPhCl4 → NbPhCl3⁻ + Cl (X = Ph)", "ωB97M-V": 0.63, "PBE0-D3(BJ)": 0.87, "r²SCAN-D4": 1.14, "B2GP-PLYP-D3(BJ)": 1.09}, {"member": "e⁻ + Nb(SiH3)Cl4 → Nb(SiH3)Cl3⁻ + Cl (X = SiH3, silyl)", "ωB97M-V": 0.57, "PBE0-D3(BJ)": 0.76, "r²SCAN-D4": 0.97, "B2GP-PLYP-D3(BJ)": 0.96, "CCSD(T)": 0.76}, {"member": "e⁻ + Nb(SiMe3)Cl4 → Nb(SiMe3)Cl3⁻ + Cl (X = SiMe3, trimethylsilyl)", "ωB97M-V": 0.91, "PBE0-D3(BJ)": 1.08, "r²SCAN-D4": 1.28, "B2GP-PLYP-D3(BJ)": 1.26}, {"member": "e⁻ + NbFCl4 → NbFCl3⁻ + Cl (X = F)", "note": "CCSD(T) is unsure, since its triples move it by 0.73 eV for this value.", "ωB97M-V": 0.51, "PBE0-D3(BJ)": 0.77, "r²SCAN-D4": 1.18, "B2GP-PLYP-D3(BJ)": 0.91, "CCSD(T)": 0.75}, {"member": "e⁻ + NbCl5 → NbCl4⁻ + Cl (X = Cl)", "note": "CCSD(T) is unsure, since its triples move it by 0.77 eV for this value.", "ωB97M-V": 0.03, "PBE0-D3(BJ)": 0.34, "r²SCAN-D4": 0.69, "B2GP-PLYP-D3(BJ)": 0.51, "CCSD(T)": 0.3}, {"member": "e⁻ + NbCl4(NCO) → NbCl3(NCO)⁻ + Cl (X = NCO, isocyanato)", "note": "CCSD(T) is unsure, since its triples move it by 0.76 eV for this value.", "ωB97M-V": 0.13, "PBE0-D3(BJ)": 0.44, "r²SCAN-D4": 0.81, "B2GP-PLYP-D3(BJ)": 0.61, "CCSD(T)": 0.39}, {"member": "e⁻ + NbCl4(NHMe) → NbCl3(NHMe)⁻ + Cl (X = NHMe, methylamido)", "note": "CCSD(T) is unsure, since its triples move it by 0.67 eV for this value.", "ωB97M-V": 1.13, "PBE0-D3(BJ)": 1.37, "r²SCAN-D4": 1.69, "B2GP-PLYP-D3(BJ)": 1.58, "CCSD(T)": 1.41}, {"member": "e⁻ + NbCl4(NHtBu) → NbCl3(NHtBu)⁻ + Cl (X = NHtBu, tert-butylamido)", "ωB97M-V": 1.0, "PBE0-D3(BJ)": 1.28, "r²SCAN-D4": 1.57, "B2GP-PLYP-D3(BJ)": 1.47}, {"member": "e⁻ + NbCl4(NEtMe) → NbCl3(NEtMe)⁻ + Cl (X = NEtMe, ethylmethylamido)", "ωB97M-V": 1.17, "PBE0-D3(BJ)": 1.44, "r²SCAN-D4": 1.75, "B2GP-PLYP-D3(BJ)": 1.67}, {"member": "e⁻ + NbCl4(OiPr) → NbCl3(OiPr)⁻ + Cl (X = OiPr, isopropoxo)", "ωB97M-V": 1.14, "PBE0-D3(BJ)": 1.43, "r²SCAN-D4": 1.77, "B2GP-PLYP-D3(BJ)": 1.65}, {"member": "e⁻ + NbCl4(OtBu) → NbCl3(OtBu)⁻ + Cl (X = OtBu, tert-butoxo)", "ωB97M-V": 1.17, "PBE0-D3(BJ)": 1.43, "r²SCAN-D4": 1.74, "B2GP-PLYP-D3(BJ)": 1.64}, {"member": "e⁻ + NbCl4(OSiMe3) → NbCl3(OSiMe3)⁻ + Cl (X = OSiMe3, trimethylsiloxo)", "ωB97M-V": 1.06, "PBE0-D3(BJ)": 1.33, "r²SCAN-D4": 1.65, "B2GP-PLYP-D3(BJ)": 1.48}, {"member": "e⁻ + NbCl4(SMe) → NbCl3(SMe)⁻ + Cl (X = SMe, methanethiolato)", "note": "CCSD(T) is unsure, since its triples move it by 0.74 eV for this value.", "ωB97M-V": 0.54, "PBE0-D3(BJ)": 0.82, "r²SCAN-D4": 1.14, "B2GP-PLYP-D3(BJ)": 1.06, "CCSD(T)": 0.85}], "agreement": {"margin": 0.05, "all methods": {"on_each_member's_sign": {"agree": 16, "disagree": 0, "too_close_to_tell": 2}, "on_each_pair's_order": {"agree": 129, "disagree": 1, "too_close_to_tell": 23}}, "PBE0-D3(BJ) against ωB97M-V": {"on_each_member's_sign": {"agree": 16, "disagree": 0, "too_close_to_tell": 2}, "on_each_pair's_order": {"agree": 135, "disagree": 0, "too_close_to_tell": 18}, "mean_difference": 0.249, "mean_absolute_difference_as_percent_of_the_mean_size": 33.7, "mean_absolute_difference_in_changes_between_members_as_percent_of_their_mean_size": 10.4}, "r²SCAN-D4 against ωB97M-V": {"on_each_member's_sign": {"agree": 16, "disagree": 0, "too_close_to_tell": 2}, "on_each_pair's_order": {"agree": 131, "disagree": 1, "too_close_to_tell": 21}, "mean_difference": 0.555, "mean_absolute_difference_as_percent_of_the_mean_size": 74.9, "mean_absolute_difference_in_changes_between_members_as_percent_of_their_mean_size": 22.6}, "B2GP-PLYP-D3(BJ) against ωB97M-V": {"on_each_member's_sign": {"agree": 16, "disagree": 0, "too_close_to_tell": 2}, "on_each_pair's_order": {"agree": 134, "disagree": 0, "too_close_to_tell": 19}, "mean_difference": 0.441, "mean_absolute_difference_as_percent_of_the_mean_size": 59.6, "mean_absolute_difference_in_changes_between_members_as_percent_of_their_mean_size": 12.6}, "CCSD(T) against ωB97M-V": {"on_each_member's_sign": {"agree": 7, "disagree": 0, "too_close_to_tell": 1}, "on_each_pair's_order": {"agree": 24, "disagree": 0, "too_close_to_tell": 4}, "mean_difference": 0.25, "mean_absolute_difference_as_percent_of_the_mean_size": 44.1, "mean_absolute_difference_in_changes_between_members_as_percent_of_their_mean_size": 10.4}}}]}